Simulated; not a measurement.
{"formula": "Si2ON2", "space_group": "Cmc2_1", "property": "the elastic constants, and the bulk, shear and Young's moduli", "method": {"name": "small strains, starting from the crystal as relaxed in AM05", "program": "VASP 6.6.1", "run_in": "AM05", "as_run": ["VASP strained the relaxed crystal, in AM05."], "in_general": "The cell is strained slightly along each independent direction, its atoms are relaxed, and the elastic constants are read from the stresses, in the ground state's own method and magnetic order. The moduli are Hill's means for a dense polycrystal at 0 K. They say how a perfect crystal gives at first, and nothing of when it yields or breaks. Our DFT code, VASP or ABINIT gives the forces and stresses, and our own scripts fit the constants to them. Outside our DFT code they also relax the atoms, and they correct VASP's stress for its cutoff."}, "notes": ["VASP strained the relaxed crystal, in AM05."], "values": {"bulk_modulus_in_GPa": 131, "shear_modulus_in_GPa": 94, "Young's_modulus_in_GPa": 227}, "structure": {"cell": {"a": 8.932, "b": 5.525, "c": 4.872}, "sites": [["Si", "8b", 0.1768, 0.1506, 0], ["O", "4a", 0, 0.2108, 0.0515], ["N", "8b", 0.2187, 0.1239, 0.6551]], "relaxed_in": "AM05", "starting_structure": "a measured one from the Crystallography Open Database"}, "notes_on_the_results": {"notes": ["Elastic constants in GPa (atoms relaxed under strains of about 1%, x along a and y in the plane of a and b): C₁₁ = 306, C₁₂ = 79.4, C₁₃ = 50.6, C₂₂ = 238, C₂₃ = 35.6, C₃₃ = 309, C₄₄ = 132, C₅₅ = 58.5, C₆₆ = 73.7.", "A polycrystal, by Hill's mean: bulk modulus 131 GPa, shear modulus 93.7 GPa, Young's modulus 227 GPa, Poisson's ratio 0.21."]}, "run_times": {"this_calculation": ["The learned potential PET-OMat, finite-difference Hessian to precondition DFT's relaxation, 7 runs (10 atoms): 8 to 12 s each on 4 vCPUs (AMD EPYC), summing to 78 s.", "VASP, AM05 relaxation in a fixed cell for the elastic constants, 7 runs (10 atoms, 160 k-points): from 63 s (2 steps) to 1.8 min (3 steps) on 16 vCPUs, summing to 11 min.", "Together these used 2.9 vCPU-hours."]}}